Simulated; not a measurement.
{"formula": "Ti3VMo", "space_group": "C2/m", "property": "electric field gradients and quadrupole couplings", "method": {"name": "r²SCAN", "program": "dft", "known_error": "In our tests on 74 crystals, none a known magnet or with a U, 83 quadrupole couplings lay typically 10% from the measured ones, but small ones can be far off, and in four salts with nearly degenerate d orbitals Fe's Mössbauer splittings were mostly 1.6 to 3 times too large."}, "notes": ["The gradients are for atoms at rest. Vzz is the tensor's principal value of largest size. A coupling is the size of eQVzz/h, for the isotope's tabulated quadrupole moment Q (Stone, IAEA, INDC(NDS)-0833, 2021). A site's number counts its element's sites in the structure's order.", "The gradients are those of the magnetic state, whose order, uneven filling of the orbitals or slight distortion can give a site a gradient or an asymmetry that the structure's symmetry forbids. Where it makes a site's atoms differ, the largest is given. An NQR line leaves out the hyperfine field of that order, which would split it.", "The remaining notes are on the crystal's structure and ground state.", "r²SCAN can give a metal moments that are too large, or that the real one lacks, and can choose the wrong order."], "caution": "Some of these results are doubtful; see the notes after them.", "structure": {"cell": {"a": 9.488, "b": 4.436, "c": 8.024, "beta": 107.42}, "sites": [["Ti", "4i", 0.154, 0, 0.0492], ["Ti", "4i", 0.2412, 0, 0.7532], ["Ti", "4i", 0.3443, 0, 0.4559], ["V", "4i", 0.4552, 0, 0.16], ["Mo", "4i", 0.0495, 0, 0.3459]], "relaxed_in": "r²SCAN", "starting_structure": "a calculated one from the Alexandria database"}, "values": {"sites": {"Ti1": {"Vzz_1e21_V_per_m2": -1.6, "asymmetry": 0.01, "isotope": "49Ti", "quadrupole_coupling_size_MHz": 9.56, "highest_NQR_line_MHz": 2.05}, "Ti2": {"Vzz_1e21_V_per_m2": -1.06, "asymmetry": 0.55, "isotope": "49Ti", "quadrupole_coupling_size_MHz": 6.35, "highest_NQR_line_MHz": 1.32}, "Ti3": {"Vzz_1e21_V_per_m2": -1.05, "asymmetry": 0.2, "isotope": "49Ti", "quadrupole_coupling_size_MHz": 6.27, "highest_NQR_line_MHz": 1.34}, "V": {"Vzz_1e21_V_per_m2": 1.08, "asymmetry": 0.23, "Vzz_axis": "towards a neighbouring Ti", "isotope": "51V", "quadrupole_coupling_size_MHz": 1.36, "highest_NQR_line_MHz": 0.289}, "Mo": {"Vzz_1e21_V_per_m2": -6.1, "asymmetry": 0.57, "isotope": "95Mo", "quadrupole_coupling_size_MHz": 3.25, "highest_NQR_line_MHz": 0.921}}}, "ground_state": {"method": "r²SCAN", "program": "dft", "energy_above_hull_meV_per_atom": 56, "magnetic_order": "antiferromagnetic"}, "notes_on_the_results": {"notes": ["By Löwdin's projections, V's d orbitals hold 3.89 electrons, and dxy + dx²−y² − (dxz + dyz)/2 − dz² is −0.03, with z along the axis of Vzz. These counts move charge from anions to cations, so they compare only between sites with like neighbours, and to about 0.03 electron. A positive imbalance makes Vzz more positive, but uneven p orbitals, which aren't counted, often outweigh it.", "At Ti1, Ti2, Ti3 and Mo, a coarser mesh of k-points may change the gradient by up to a quarter, or by 0.04 × 10²¹ V/m² where it is small.", "The remaining notes are on the crystal's structure and ground state.", "Another structure of this formula, one from Alexandria in space group P2_1/m, lies 48 meV per atom below the crystal."]}, "run_times": {"this_property": ["r²SCAN single point with electric field gradients, 2 runs (20 atoms, spin-polarised): 49 s (288 k-points) and 3.4 min (576 k-points) on 16 vCPUs.", "r²SCAN single point (20 atoms, 288 k-points, spin-polarised): 2.3 min on 16 vCPUs (Intel Xeon).", "Together these used 1.7 vCPU-hours."]}}